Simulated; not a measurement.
{"formula": "Mg3CuAu2", "space_group": "Cmmm", "property": "orbital make-up of the electronic states", "method": {"name": "r²SCAN, with Löwdin's projections of the states", "program": "our DFT code", "known_error": "In our tests on 61 crystals, our DFT code and VASP agreed within 0.05 eV on a centre and 1 point on a share nine times in ten, but another choice of orbitals often changes a share by 10 to 60% of itself, and typically moves a centre by 0.1 eV, or by 0.3 for an early metal's d and 0.7 for a metal's p."}, "notes": ["Our DFT code projects the states on free atoms' orbitals, made orthogonal by Löwdin's method, and our own script averages over energy, so counts and shares are approximate.", "A shell's centre is the mean energy of the middle 80% of its filled states, over all its element's atoms, and its marks are the means around their 10% and 90% points. Its count includes its share of the bonds, so a formally empty shell has one too.", "Energies are from the Fermi level, and states are counted down to −12 eV. A shell may have gaps between its marks, so its centre is a mean and needn't be a level. Weight in a distant band can pull a mark far out, and the centre too.", "Densities of states are of both spins, and are converged to about 5%, except beside narrow peaks and in dips. Those at the Fermi level are averaged over about 0.1 eV, so beside a steep edge they take in its tail.", "These states are calculated without spin–orbit coupling, which would split Au 5d."], "caution": "Some of these results are doubtful; see the notes after them.", "structure": {"cell": {"a": 4.517, "b": 13.569, "c": 3.283}, "sites": [["Mg", "2a", 0, 0, 0], ["Mg", "4i", 0, 0.3358, 0], ["Cu", "2c", 0.5, 0, 0.5], ["Au", "4j", 0, 0.1637, 0.5]], "relaxed_in": "r²SCAN", "starting_structure": "a calculated one from the Alexandria database"}, "values": {"filled_shells": {"Cu 3d": {"electrons_per_atom": 9.9, "centre_eV": -3.0, "lower_mark_eV": -3.6, "upper_mark_eV": -2.5}, "Au 5d": {"electrons_per_atom": 9.8, "centre_eV": -5.19, "lower_mark_eV": -6.1, "upper_mark_eV": -4.0}}, "states_at_the_fermi_level_per_eV_per_atom": 0.28, "mean_states_per_eV_per_atom_in_ranges_from_the_fermi_level": {"−1.5 to 0 eV": 0.29, "−0.3 to 0 eV": 0.28, "0 to 0.3 eV": 0.27, "0 to 1.5 eV": 0.26}, "shares_at_the_fermi_level_percent": {"Au 5d": 5, "Cu 3d": 4, "the rest": 91}, "states_at_the_fermi_level_per_eV_per_atom_of_its_element": {"Cu 3d": 0.061, "Au 5d": 0.045}}, "ground_state": {"method": "r²SCAN", "program": "our DFT code", "energy_above_hull_meV_per_atom": 41, "magnetic_order": "none"}, "notes_on_the_results": {"notes": ["Within 1.5 eV of the Fermi level the density of states, per eV and atom and averaged over about 0.1 eV, is highest (0.31) at −0.80 eV. Within 1.5 eV of the Fermi level it is lowest (0.24) at the upper end of that range.", "The rest of the states lies in shells that aren't named, such as most elements' outer s, or in no orbital, as between the atoms. At the Fermi level it is so large that the named shells are a poor description. Most metals' empty p shells aren't projected on, so their neighbours' counts and shares take in part of that weight."]}, "run_times": {"this_property": ["Our DFT code, r²SCAN single point with density of states (6 atoms, 704 k-points, 4,500-point k-mesh for the density of states): 17 s on 16 vCPUs (AMD EPYC)."]}}